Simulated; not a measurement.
{"formula": "Y2Co2Cu", "space_group": "Immm", "property": "orbital make-up of the electronic states", "method": {"name": "r²SCAN, with Löwdin's projections of the states", "program": "our DFT code", "known_error": "In our tests on 61 crystals, our DFT code and VASP agreed within 0.05 eV on a centre and 1 point on a share nine times in ten, but another choice of orbitals often changes a share by 10 to 60% of itself, and typically moves a centre by 0.1 eV, or by 0.3 for an early metal's d and 0.7 for a metal's p."}, "notes": ["Our DFT code projects the states on free atoms' orbitals, made orthogonal by Löwdin's method, and our own script averages over energy, so counts and shares are approximate.", "A shell's centre is the mean energy of the middle 80% of its filled states, over all its element's atoms, and its marks are the means around their 10% and 90% points. Its count includes its share of the bonds, so a formally empty shell has one too.", "Energies are from the Fermi level, and states are counted down to −12 eV, or −17 for Y 4d. A shell may have gaps between its marks, so its centre is a mean and needn't be a level. Weight in a distant band can pull a mark far out, and the centre too.", "Densities of states are of both spins, and are converged to about 5%, except beside narrow peaks and in dips. Those at the Fermi level are averaged over about 0.1 eV, so beside a steep edge they take in its tail.", "The rest of the states lies in shells that aren't named, such as most elements' outer s, or in no orbital, as between the atoms. Most metals' empty p shells aren't projected on, so their neighbours' counts and shares take in part of that weight.", "The d shell of Y is wide enough to take in part of the neighbours' states, so its weight in the filled states and at the Fermi level can be too high.", "The remaining notes are on the crystal's structure and ground state.", "r²SCAN puts the magnetic metals Cr, Fe and Co too low in energy beside many of their compounds, so one that has been made can seem unstable, most of all where that element is among its competing phases.", "r²SCAN can give a metal moments that are too large, or that the real one lacks, and can choose the wrong order."], "structure": {"cell": {"a": 4.381, "b": 4.801, "c": 8.573}, "sites": [["Y", "4i", 0, 0, 0.3078], ["Co", "4g", 0, 0.2546, 0], ["Cu", "2b", 0, 0.5, 0.5]], "relaxed_in": "r²SCAN", "starting_structure": "a calculated one from the Alexandria database"}, "values": {"filled_shells": {"Y 4d": {"electrons_per_atom": 2.2, "centre_eV": -2.13, "lower_mark_eV": -4.2, "upper_mark_eV": -0.4}, "Co 3d": {"electrons_per_atom": 7.8, "centre_eV": -2.05, "lower_mark_eV": -3.6, "upper_mark_eV": -0.7}, "Cu 3d": {"electrons_per_atom": 9.7, "centre_eV": -3.32, "lower_mark_eV": -3.9, "upper_mark_eV": -2.1}}, "states_at_the_fermi_level_per_eV_per_atom": 0.52, "mean_states_per_eV_per_atom_in_ranges_from_the_fermi_level": {"−1.5 to 0 eV": 1.0, "−0.3 to 0 eV": 0.47, "0 to 0.3 eV": 0.58, "0 to 1.5 eV": 0.91}, "shares_at_the_fermi_level_percent": {"Y 4d": 42, "Co 3d": 33, "Cu 3d": 3, "the rest": 22}, "states_at_the_fermi_level_per_eV_per_atom_of_its_element": {"Y 4d": 0.55, "Co 3d": 0.42, "Cu 3d": 0.074}}, "ground_state": {"method": "r²SCAN", "program": "our DFT code", "energy_above_hull_meV_per_atom": 64, "magnetic_order": "antiferromagnetic"}, "notes_on_the_results": {"notes": ["Within 1.5 eV of the Fermi level the density of states, per eV and atom and averaged over about 0.1 eV, is highest (1.86) at −0.85 eV. It stays above half of that from −2.33 to −0.58 eV, which reaches beyond those 1.5 eV. Within 1.5 eV of the Fermi level it is lowest (0.46) at −0.15 eV."]}, "run_times": {"this_property": ["Our DFT code, r²SCAN single point with density of states (10 atoms, 256 k-points, 1,680-point k-mesh for the density of states, spin-polarised): 46 s on 16 vCPUs (AMD EPYC)."]}}